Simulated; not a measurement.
{"formula": "Sc2RuAg2", "space_group": "I4/mmm", "property": "electric field gradients and quadrupole couplings", "method": {"name": "r²SCAN", "program": "dft", "known_error": "In our tests on 74 crystals, 83 quadrupole couplings of various elements lay typically 10% from the measured ones, and within 25% four times in five, though small ones can be far off."}, "notes": ["The gradients are for atoms at rest. Vzz is the tensor's principal value of largest size. A coupling is the size of eQVzz/h, for the isotope's tabulated quadrupole moment Q (Stone, IAEA, INDC(NDS)-0833, 2021)."], "caution": "Some of these results are doubtful; see the notes after them.", "structure": {"cell": {"a": 3.32, "c": 16.092}, "sites": [["Sc", "4e", 0, 0, 0.4065], ["Ru", "2a", 0, 0, 0], ["Ag", "4e", 0, 0, 0.2007]], "relaxed_in": "r²SCAN", "starting_structure": "a guess, made by putting other elements into another crystal's structure, and relaxing or resizing it with learned potentials"}, "values": {"sites": {"Sc": {"Vzz_1e21_V_per_m2": 1.74, "asymmetry": 0.0, "Vzz_axis": "along c (towards a neighbouring Sc)", "isotope": "45Sc", "quadrupole_coupling_size_MHz": 9.26, "highest_NQR_line_MHz": 1.98}, "Ru": {"Vzz_1e21_V_per_m2": 1.65, "asymmetry": 0.0, "isotope": "101Ru", "quadrupole_coupling_size_MHz": 18.3, "highest_NQR_line_MHz": 5.49}, "Ag": {"Vzz_1e21_V_per_m2": -4.46, "asymmetry": 0.0}}}, "ground_state": {"method": "r²SCAN", "program": "dft", "energy_above_hull_meV_per_atom": 0, "magnetic_order": "none"}, "notes_on_the_results": {"notes": ["At Ru and Ag, a coarser mesh of k-points may change the gradient by up to a quarter, or by 0.04 × 10²¹ V/m² where it is small."]}, "run_times": {"this_property": ["r²SCAN single point with electric field gradients (5 atoms, 5,400 k-points): 10 s on 16 vCPUs (AMD EPYC).", "r²SCAN single point with electric field gradients (5 atoms, 2,048 k-points): 20 s on 4 vCPUs (AMD EPYC).", "Together these used 4.0 vCPU-minutes."]}}